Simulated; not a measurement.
{"material": "amorphous Si₆₆Al₂₂La₁₂ oxide", "family": "silicate glasses and oxynitrides", "design": {"base": "Si", "second": "La", "second_percent": 12, "third": "Al", "third_percent": 22, "fourth": null, "fourth_percent": 0, "nitrogen": 0}, "nominal_atomic_percent": {"Al": 7.77, "La": 4.24, "O": 64.66, "Si": 23.32}, "method": "One cell of this glass, which learned potentials quenched from the melt and DFT then relaxed. One cell's values scatter about the glass's. Springs kept the hot anions from pairing. So fast a quench leaves more disorder than a real glass has, and the composition may really crystallise or unmix. VASP then calculated the cells in r²SCAN+rVV10 at one k-point, without spin. A cell counts as relaxed if no force is over 0.15 eV/Å. A learned potential proposes how the ions follow a strain or a field, and directions in which it slides are pinned. That can leave one cell's modulus a fifth too high. The moduli are Voigt's averages, an upper bound. Neighbours are counted within 1.32 times the cation's usual distance to its three nearest anions, and their means are over the cations. The mean bond length averages each kind of bond's median. The formation energy is from the elements' crystals and molecules, whose runs had their own cutoff and k-meshes, with no correction. The electrons' responses are plain r²SCAN's. The spectrum is of independent electrons on a finer mesh, with the empty bands raised by HSE06's shift. Tauc's line is fitted where α is 30,000 to 200,000 per cm, and no gap is given where it ends well below the cells' lowest transitions. The index is at 633 nm, from ε∞ in a finite field, with that spectrum's dispersion.", "check_against_measurements": {"summary": "Against measurements on dense films and bulk glasses of oxides and oxynitrides, this method's mean error, and its root-mean-square error in a change, were: density 1% low and 5% (45 cases); Young's modulus 18% low and 21% (29 cases); index 1% high and 3% (34 cases); dielectric constant κ 3% low and 37% (76 cases); Tauc gap 13% low and 23% (31 cases, and 1 with no value). Over amorphous materials of all sorts, they were 1% high and 2% for 50 bond lengths, and 1% high and 13% for 53 coordination numbers. No formation energy or thermal conductivity was compared.", "properties": {"density": {"bar": "met", "least_change_taken_as_resolved": "12%"}, "Young's modulus": {"bar": "missed, with an error in a change of 21% (23% among films), against a bar of 11% and 64% for predicting no change", "least_change_taken_as_resolved": "26%"}, "refractive index": {"bar": "missed, with an error in a change of 4.1% among films, against a bar of 3.5% and 19% for predicting no change", "least_change_taken_as_resolved": "7%"}, "dielectric constant κ": {"bar": "missed, with an error in a change of 37% (45% among films), against a bar of 15% and 90% for predicting no change", "least_change_taken_as_resolved": "57%"}, "Tauc gap": {"bar": "missed, with an error in a change of 23%, against a bar of 9% and 39% for predicting no change", "least_change_taken_as_resolved": "26%"}, "mean bond length": {"bar": "missed, with an error in a change of 2.7% among films, against a bar of 2% and 22% for predicting no change", "least_change_taken_as_resolved": "4%"}, "mean coordination number": {"bar": "missed, with an error in a change of 13% (15% among films), against a bar of 10% and 69% for predicting no change", "least_change_taken_as_resolved": "17%"}}}, "atoms_in_the_cell": {"Al": 8, "La": 4, "O": 64, "Si": 23}, "density_g_per_cm3": 2.963, "youngs_modulus_gpa": 64.082, "mean_coordination": 4.2, "mean_bond_length_angstrom": 1.789, "formation_energy_ev_per_atom": -3.105, "static_dielectric_constant": 6.576, "refractive_index": 1.584, "tauc_gap_ev": 6.776, "bulk_modulus_gpa": 37.943, "shear_modulus_gpa": 26.295, "electronic_dielectric_constant": 2.482, "hse06_gap_between_levels_at_gamma_ev": 6.121, "failures": [], "structure_from_the_learned_potential": {"cubic_cell_side_angstrom": 11.11, "positions_angstrom": {"Al": [[3.944, 7.669, 4.571], [0.608, 0.727, 6.732], [10.497, 7.568, 9.323], [2.978, 7.949, 10.219], [8.055, 7.297, 0.084], [9.242, 5.276, 4.307], [6.803, 9.956, 8.006], [0.108, 4.698, 2.281]], "La": [[10.58, 1.557, 0.594], [3.268, 0.907, 4.339], [2.333, 10.344, 1.149], [0.209, 6.996, 6.219]], "O": [[11.063, 3.453, 8.529], [10.846, 8.626, 7.98], [4.263, 4.716, 3.124], [3.182, 4.371, 0.831], [10.758, 4.801, 5.174], [2.828, 6.653, 5.594], [4.154, 7.084, 9.305], [1.274, 0.623, 10.61], [6.365, 7.862, 10.747], [4.201, 11.096, 2.206], [0.873, 6.082, 2.983], [8.808, 6.955, 9.558], [6.517, 5.868, 9.09], [4.123, 4.482, 6.697], [6.712, 0.731, 1.413], [6.098, 9.308, 1.803], [10.343, 10.551, 1.107], [2.904, 2.397, 2.669], [8.185, 4.138, 5.011], [6.903, 5.038, 2.891], [10.906, 8.506, 10.639], [4.657, 9.222, 4.989], [8.978, 8.202, 1.214], [6.142, 8.343, 8.109], [9.363, 7.04, 4.464], [6.123, 11.032, 3.859], [5.337, 6.73, 1.712], [0.659, 2.18, 5.711], [1.245, 10.829, 3.115], [3.701, 0.665, 9.97], [9.324, 8.849, 6.183], [5.977, 0.024, 8.923], [7.36, 8.816, 4.355], [0.082, 6.109, 8.685], [6.691, 10.404, 6.34], [0.273, 3.23, 3.228], [2.175, 4.108, 4.87], [8.708, 4.262, 9.506], [8.459, 9.72, 8.54], [0.564, 4.506, 0.631], [7.811, 3.099, 1.184], [9.923, 9.719, 3.893], [5.345, 6.681, 4.345], [1.864, 0.565, 7.942], [0.616, 8.47, 1.856], [2.351, 9.539, 9.691], [4.568, 2.126, 5.587], [2.039, 6.691, 11.023], [8.381, 5.437, 7.261], [3.947, 8.648, 0.437], [7.861, 5.673, 0.548], [4.626, 2.311, 8.207], [5.985, 2.147, 10.413], [5.259, 2.935, 1.645], [0.866, 8.358, 4.372], [1.008, 10.57, 5.577], [9.409, 4.863, 2.533], [8.885, 2.83, 7.308], [2.961, 7.885, 3.069], [6.465, 3.574, 6.906], [1.599, 5.072, 7.107], [2.076, 4.494, 9.612], [10.21, 0.113, 7.292], [9.5, 1.809, 9.841]], "Si": [[8.918, 8.624, 4.631], [3.821, 3.549, 2.076], [0.42, 9.983, 4.206], [5.788, 10.835, 2.286], [10.38, 8.962, 0.963], [6.432, 2.224, 0.838], [8.09, 5.598, 8.858], [2.826, 5.066, 6.001], [0.924, 4.723, 8.54], [7.966, 3.951, 6.565], [2.26, 0.074, 9.404], [1.991, 5.078, 0.017], [9.687, 9.749, 7.539], [1.387, 7.58, 2.982], [5.103, 1.265, 9.344], [0.646, 3.502, 4.792], [7.948, 4.641, 1.729], [9.504, 3.002, 8.797], [5.361, 8.147, 0.982], [5.466, 5.787, 3.047], [5.717, 7.282, 9.176], [6.187, 9.817, 4.969], [4.946, 3.062, 6.816]]}}, "structure_relaxed_by_dft": {"cubic_cell_side_angstrom": 11.101, "positions_angstrom": {"Al": [[3.946, 7.667, 4.575], [0.603, 0.734, 6.732], [10.492, 7.559, 9.325], [2.956, 7.946, 10.21], [8.05, 7.31, 0.079], [9.229, 5.272, 4.29], [6.804, 9.941, 8.008], [0.11, 4.694, 2.268]], "La": [[10.543, 1.57, 0.59], [3.276, 0.878, 4.36], [2.334, 10.354, 1.15], [0.193, 6.983, 6.225]], "O": [[11.05, 3.442, 8.501], [10.844, 8.613, 7.981], [4.266, 4.708, 3.136], [3.154, 4.362, 0.852], [10.74, 4.783, 5.155], [2.825, 6.651, 5.585], [4.137, 7.093, 9.289], [1.278, 0.639, 10.614], [6.346, 7.852, 10.734], [4.206, 11.075, 2.218], [0.883, 6.071, 2.969], [8.799, 6.957, 9.545], [6.505, 5.856, 9.08], [4.103, 4.476, 6.696], [6.7, 0.735, 1.407], [6.1, 9.292, 1.8], [10.345, 10.549, 1.131], [2.92, 2.378, 2.692], [8.165, 4.143, 4.993], [6.907, 5.046, 2.884], [10.898, 8.507, 10.635], [4.656, 9.23, 4.981], [8.975, 8.197, 1.226], [6.151, 8.327, 8.098], [9.361, 7.03, 4.456], [6.146, 11.024, 3.858], [5.326, 6.72, 1.716], [0.663, 2.171, 5.697], [1.261, 10.808, 3.125], [3.7, 0.674, 9.976], [9.32, 8.826, 6.191], [5.962, 0.014, 8.913], [7.354, 8.799, 4.357], [0.083, 6.1, 8.692], [6.703, 10.397, 6.343], [0.27, 3.22, 3.205], [2.167, 4.108, 4.852], [8.704, 4.261, 9.486], [8.456, 9.702, 8.551], [0.542, 4.495, 0.611], [7.813, 3.104, 1.173], [9.918, 9.718, 3.913], [5.352, 6.679, 4.358], [1.857, 0.588, 7.944], [0.623, 8.466, 1.861], [2.346, 9.543, 9.683], [4.574, 2.127, 5.582], [2.022, 6.677, 11.002], [8.383, 5.447, 7.245], [3.927, 8.633, 0.443], [7.858, 5.682, 0.534], [4.618, 2.309, 8.202], [6.003, 2.148, 10.39], [5.254, 2.948, 1.62], [0.869, 8.346, 4.376], [1.02, 10.563, 5.587], [9.408, 4.859, 2.519], [8.872, 2.831, 7.282], [2.971, 7.883, 3.073], [6.455, 3.594, 6.914], [1.582, 5.066, 7.089], [2.079, 4.474, 9.596], [10.2, 0.11, 7.287], [9.475, 1.802, 9.814]], "Si": [[8.913, 8.611, 4.636], [3.819, 3.542, 2.089], [0.426, 9.971, 4.219], [5.796, 10.82, 2.289], [10.38, 8.96, 0.973], [6.432, 2.231, 0.828], [8.083, 5.6, 8.846], [2.814, 5.063, 5.987], [0.92, 4.712, 8.528], [7.954, 3.96, 6.547], [2.257, 0.088, 9.402], [1.98, 5.063, 0.011], [9.682, 9.734, 7.544], [1.397, 7.571, 2.983], [5.1, 1.266, 9.338], [0.643, 3.491, 4.772], [7.948, 4.651, 1.717], [9.49, 2.997, 8.772], [5.346, 8.134, 0.982], [5.465, 5.785, 3.056], [5.705, 7.272, 9.165], [6.194, 9.811, 4.972], [4.941, 3.069, 6.815]]}}, "run_times": ["melt and quench on the learned potential PET-MAD-S 1.6 (with VASP's single points, to correct its pressure), 6 runs (99 to 102 atoms): 3,065 to 5,048 s each on 4 vCPUs (Intel Xeon).", "r²SCAN+rVV10 relaxation in VASP, 6 runs (99 to 102 atoms): 400 to 769 s each on 16 vCPUs (AMD EPYC).", "r²SCAN response to a field in VASP, 4 runs (99 to 102 atoms): 812 to 1,872 s each on 16 vCPUs (AMD EPYC, Intel Xeon).", "r²SCAN+rVV10 force constants in VASP, 4 runs (99 to 102 atoms): 610 to 1,129 s each on 16 vCPUs (AMD EPYC).", "r²SCAN+rVV10 elastic constants in VASP, 5 runs (99 to 102 atoms): 826 to 1,366 s each on 16 vCPUs (AMD EPYC, Intel Xeon).", "HSE06 levels in VASP, 4 runs (99 to 102 atoms): 158 to 233 s each on 16 vCPUs (AMD EPYC, Intel Xeon).", "r²SCAN optical spectrum in VASP, 4 runs (99 to 102 atoms): 458 to 784 s each on 16 vCPUs (AMD EPYC, Intel Xeon).", "r²SCAN response to a field in VASP (again, by damped steps, as the Born charges had missed their sum rule) (99 atoms): 1,349 s on 16 vCPUs (Intel Xeon).", "r²SCAN+rVV10 elastic constants in VASP, with no result: 1,420 s on 16 vCPUs (Intel Xeon)."]}